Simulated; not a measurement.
{"formula": "C14H28Co3N6O20P4", "space_group": "P-1", "property": "band gap", "method": {"name": "HSE06, without phonons or spin–orbit coupling", "program": "dft", "known_error": "In our tests on 44 magnetic insulators of 3d metals, HSE06 missed the measured gap, mostly an edge of absorption, by 0.7 eV on average, and was usually too wide."}, "notes": ["Whether the gap is direct is judged in the zone of the magnetic cell, which is twice as large as the crystal's primitive cell and folds its bands.", "Excitations within a partly filled d shell can absorb light far below this gap.", "The remaining notes are on the crystal's structure and ground state.", "r²SCAN+rVV10 can choose the wrong magnetic order, or give one to a crystal that really has none."], "values": {"band_gap_eV": 4.41, "gap_type": "direct", "least_direct_gap_eV": 4.41}, "structure": {"cell": {"a": 6.417, "b": 8.969, "c": 12.426, "alpha": 75.86, "beta": 80.57, "gamma": 79.67}, "sites": [["N", "2i", -0.0218, 0.33, 0.3566], ["N", "2i", 0.0443, 0.4249, 0.6531], ["N", "2i", 0.2549, 0.5853, 0.9447], ["H", "2i", 0.0303, 0.5075, 0.8738], ["H", "2i", 0.1218, 0.214, 0.6109], ["H", "2i", 0.0425, 0.2147, 0.354], ["H", "2i", 0.1659, 0.3638, 0.9727], ["H", "2i", 0.1543, 0.7144, 0.3804], ["H", "2i", 0.1946, 0.6994, 0.9114], ["H", "2i", 0.2478, 0.1745, 0.8246], ["H", "2i", 0.2614, 0.4292, 0.3478], ["H", "2i", 0.2984, 0.5851, 0.023], ["H", "2i", 0.3539, 0.6819, 0.6404], ["H", "2i", 0.274, 0.1797, 0.1153], ["H", "2i", 0.383, 0.3624, 0.6518], ["H", "2i", 0.3896, 0.5473, 0.8951], ["H", "2i", 0.4808, 0.8441, 0.9233], ["Co", "1a", 0, 0, 0], ["Co", "2i", 0.4368, 0.0233, 0.2883], ["C", "2i", 0.0107, 0.7276, 0.3403], ["C", "2i", 0.0462, 0.8259, 0.2202], ["C", "2i", 0.0899, 0.4842, 0.9546], ["C", "2i", 0.091, 0.4428, 0.3503], ["C", "2i", 0.2341, 0.6095, 0.6447], ["C", "2i", 0.2493, 0.4545, 0.6501], ["C", "2i", 0.476, 0.0893, 0.4923], ["P", "2i", 0.0244, 0.9708, 0.767], ["P", "2i", 0.3198, 0.7848, 0.145], ["O", "2i", 0.0226, 0.1294, 0.114], ["O", "2i", 0.0941, 0.193, 0.854], ["O", "2i", 0.1132, 0.0513, 0.3151], ["O", "2i", 0.258, 0.9482, 0.7243], ["O", "2i", 0.2924, 0.8849, 0.0265], ["O", "2i", 0.3719, 0.6129, 0.1442], ["O", "2i", 0.4108, 0.1935, 0.1344], ["O", "2i", 0.3981, 0.1654, 0.4053], ["O", "2i", 0.4717, 0.8409, 0.2041], ["O", "2i", 0.5175, 0.1461, 0.5678]], "relaxed_in": "r²SCAN+rVV10", "starting_structure": "a measured one from the Crystallography Open Database"}, "ground_state": {"method": "r²SCAN+rVV10", "program": "dft", "energy_above_hull_meV_per_atom": 176, "band_gap_eV": 1.45, "magnetic_order": "antiferromagnetic"}, "run_times": {"this_property": ["HSE06 single point (150 atoms, 4 k-points, spin-polarised): 2.6 min on 32 vCPUs (AMD EPYC)."]}}